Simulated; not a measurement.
{"formula": "HgTeF6", "space_group": "P-31c", "property": "spin–orbit splittings at the band edges", "method": {"name": "r²SCAN with spin–orbit coupling", "program": "dft", "known_error": "In our tests on 11 semiconductors with no atom heavier than tellurium, r²SCAN's split-off energies were typically 5% under the measured ones (in Carrier and Wei, arXiv:cond-mat/0403409), while its gaps are usually too narrow, and its spin splittings have had only one test against measurement (Sakano et al., arXiv:1205.3005)."}, "notes": ["The bands, and so the gap, were made self-consistent with spin–orbit coupling, with no atom moved.", "The crystal has an inversion, which with time reversal keeps every level twofold, so no band's spins are split.", "Coordinates of k are in the reciprocal axes of the conventional cell.", "The remaining notes are on the crystal's structure and ground state.", "The gap of a halide in r²SCAN is typically 25 to 35% too narrow, by our tests."], "structure": {"cell": {"a": 5.386, "c": 10.709}, "sites": [["Hg", "2c", "1/3", "2/3", 0.25], ["Te", "2b", 0, 0, 0], ["F", "12i", 0.0165, 0.3172, 0.1151]], "relaxed_in": "r²SCAN", "starting_structure": "a calculated one from the Alexandria database"}, "values": {"r²SCAN_gap_without_the_coupling_eV": 1.94, "r²SCAN_gap_with_the_coupling_eV": 1.89, "valence_top_at": "near k = (0.67, −0.33, 0.38)", "conduction_bottom_at": "M", "valence_spin_splitting_meV": 0, "valence_spin_splitting_coefficient_α_eV_Å": 0, "conduction_spin_splitting_meV": 0, "conduction_spin_splitting_coefficient_α_eV_Å": 0}, "ground_state": {"method": "r²SCAN", "program": "dft", "energy_above_hull_meV_per_atom": 111, "magnetic_order": "none"}, "notes_on_the_results": {"notes": ["Without the coupling, neither edge is a threefold level that lies clear of the other bands, so no split-off energy is given."]}, "run_times": {"this_property": ["r²SCAN+SOC single point with band energies (16 atoms, 48 k-points, with a search for the band edges over many further k-points): 17 s on 16 vCPUs (Intel Xeon)."]}}